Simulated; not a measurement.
{"formula": "KAg2ReBr8", "space_group": "P-1", "property": "orbital make-up of the electronic states", "method": {"name": "r²SCAN+rVV10, with Löwdin's projections of the states", "program": "our DFT code", "known_error": "In our tests on 61 crystals, our DFT code and VASP agreed within 0.05 eV on a centre and 1 point on a share nine times in ten, but another choice of orbitals often changes a share by 10 to 60% of itself, and typically moves a centre by 0.1 eV, or by 0.3 for an early metal's d and 0.7 for a metal's p."}, "notes": ["Our DFT code projects the states on free atoms' orbitals, made orthogonal by Löwdin's method, and our own script averages over energy, so counts and shares are approximate.", "A shell's centre is the mean energy of the middle 80% of its filled states, over all its element's atoms, and its marks are the means around their 10% and 90% points. Its count includes its share of the bonds, so a formally empty shell has one too.", "Energies are from the valence-band top, and states are counted down to −12 eV, or −17 for K 3p and Br 4p. A shell may have gaps between its marks, so its centre is a mean and needn't be a level. Weight in a distant band can pull a mark far out, and the centre too.", "The shares of the highest filled and the lowest empty state are means over any states that are degenerate with them. Those within 0.3 eV can differ, since a flatter band nearby can outweigh that state.", "The rest of the states lies in shells that aren't named, such as most elements' outer s, or in no orbital, as between the atoms. Most metals' empty p shells aren't projected on, so their neighbours' counts and shares take in part of that weight.", "These states are calculated without spin–orbit coupling, which would split Br 4p and Re 5d.", "The remaining notes are on the crystal's structure and ground state.", "Without a U, the gap in r²SCAN+rVV10 of a compound with moments on an open d shell can be several times too narrow.", "The magnetic orders were compared without spin–orbit coupling, which is strong on Re, and can change which is lowest.", "r²SCAN+rVV10 can choose the wrong magnetic order, or give one to a crystal that really has none."], "caution": "The crystal's structure or ground state is in some doubt; see the notes after the results.", "structure": {"cell": {"a": 6.735, "b": 6.456, "c": 8.197, "alpha": 75.45, "beta": 85.51, "gamma": 83.62}, "sites": [["K", "1a", 0, 0, 0], ["Ag", "2i", 0.4795, 0.5014, 0.7627], ["Re", "1g", 0, 0.5, 0.5], ["Br", "2i", 0.0334, 0.5546, 0.7886], ["Br", "2i", 0.1657, 0.8343, 0.3729], ["Br", "2i", 0.3357, 0.2792, 0.5262], ["Br", "2i", 0.5018, 0.7887, 0.9443]], "relaxed_in": "r²SCAN+rVV10", "starting_structure": "a calculated one from the Alexandria database"}, "values": {"filled_shells": {"K 3p": {"electrons_per_atom": 6.0, "centre_eV": -12.94, "lower_mark_eV": -13.0, "upper_mark_eV": -12.9}, "Ag 4d": {"electrons_per_atom": 9.8, "centre_eV": -2.78, "lower_mark_eV": -4.0, "upper_mark_eV": -1.2}, "Re 5d": {"electrons_per_atom": 5.2, "centre_eV": -2.97, "lower_mark_eV": -4.7, "upper_mark_eV": -0.3}, "Br 4p": {"electrons_per_atom": 5.4, "centre_eV": -2.52, "lower_mark_eV": -4.5, "upper_mark_eV": -0.8}}, "shares_within_0.3_eV_of_the_valence_band_top_percent": {"Br 4p": 60, "Re 5d": 26, "Ag 4d": 12, "the rest": 2}, "shares_within_0.3_eV_of_the_conduction_band_bottom_percent": {"Br 4p": 73, "Ag 4d": 22, "Re 5d": 4, "the rest": 2}, "shares_of_the_highest_filled_state_percent": {"Br 4p": 53, "Re 5d": 37, "Ag 4d": 8, "the rest": 2}, "shares_of_the_lowest_empty_state_percent": {"Br 4p": 73, "Ag 4d": 25, "the rest": 2}}, "ground_state": {"method": "r²SCAN+rVV10", "program": "our DFT code", "energy_above_hull_meV_per_atom": 45, "magnetic_order": "antiferromagnetic"}, "notes_on_the_results": {"notes": ["The highest energy at which K 3p holds most of the states is −12.87 eV, and the next band begins 7.30 eV above that.", "The remaining notes are on the crystal's structure and ground state.", "The crystal's relaxation moved far from the starting structure.", "Against the structure on which the magnetic orders were first compared, the lowest one's relaxation strains the crystal by up to 1.2% and shifts atoms by up to 0.11 Å."]}, "run_times": {"this_property": ["Our DFT code, r²SCAN+rVV10 single point with density of states (24 atoms, 60 k-points, 315-point k-mesh for the density of states, spin-polarised): 7.6 min on 16 vCPUs (Intel Xeon)."]}}